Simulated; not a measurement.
{"formula": "CsErCuSe3", "space_group": "Cmcm", "property": "relaxed structure and formation energy", "method": {"name": "r²SCAN+rVV10", "program": "our DFT code", "known_error": "On compounds with a large volume per atom in our tests, it missed measured formation enthalpies by 0.06 eV per atom and volumes by 1.7% on average. Its competing phases and elements may have used any of our builds. Put on one zero, their energies agreed within 0.13 meV per atom in nine of ten, but about one magnetic run in fifty ended in another state."}, "notes": ["A learned potential took the relaxation's first steps, and DFT finished it. No distortion of lower symmetry was looked for, except any that an order of spins or orbitals brings, so the crystal may be unstable against one.", "The hull is built from a list of measured and predicted phases of these elements, in the same method. Most of those were relaxed by a learned potential and then loosely by DFT, which in a few left the potential's cell as it was.", "The states at the Fermi level are averaged over about 0.1 eV.", "A label such as Se1 counts that element's sites, in the structure's order.", "The formation energy is relative to bcc Cs, hcp Er (taken without spin, though weak 5d moments would lower that metal by about 20 meV per atom in r²SCAN with 4f frozen), fcc Cu and trigonal Se.", "Our list of phases has no other structure of this formula, so none was compared.", "Er is calculated as trivalent, with its 4f electrons held in the core, so their moment and levels are left out. Its PAW file is pslibrary's, regenerated with an added f projector that was set by agreement with VASP.", "Holding 4f in the core leaves false steps in formation energy from one lanthanide to the next. The energy above the hull mostly cancels these steps. A frozen 4f shell overstates the lanthanides' contraction."], "caution": "Some of these results are doubtful; see the notes after them.", "values": {"formation_energy_eV_per_atom": -1.403, "energy_above_hull_meV_per_atom": 27, "band_gap_eV": 0.0, "states_at_fermi_level_per_eV_per_atom": 0.58, "unenhanced_sommerfeld_coefficient_mJ_per_K2_per_mol_of_atoms": 1.38, "density_g_per_cm3": 5.93, "volume_Å3_per_atom": 28.05, "magnetic_order_without_4f_moments": "antiferromagnetic", "kind_of_order_is_decided_in_this_method": false, "net_moment_without_4f_moments_μB_per_formula_unit": 0.0, "dimensions_of_bonding": 3, "is_polar": false, "nearest_neighbours_Å": {"Cu–Se": 2.41, "Er–Se": 2.79, "Cs–Se": 3.6}, "neighbours": {"Cs": "8 Se (2 at 3.60, 4 at 3.62 and 2 at 3.79 Å)", "Er": "6 Se (2 at 2.79 and 4 at 2.81 Å) [ErSe₆ octahedron]", "Cu": "4 Se (2 at 2.41 and 2 at 2.44 Å) [CuSe₄ tetrahedron, angles 107 to 119°]", "Se1": "2 Cu at 2.44 Å (110° apart), 2 Er at 2.79 Å and 2 Cs at 3.60 Å", "Se2": "1 Cu at 2.41 Å, 2 Er at 2.81 Å and 3 Cs (2 at 3.62 and 1 at 3.79 Å)"}, "shortest_distances_of_other_pairs_Å": {"Er–Cu": 3.42, "Cs–Cu": 3.97}, "lowest_mixture_of_other_formulas": [{"formula": "CsCu3Se3", "space_group": "Pm-3n", "share_of_atoms": 0.389, "formation_energy_eV_per_atom": -0.552, "structure_is_from": "Alexandria"}, {"formula": "CsEr3Se5", "space_group": "Pnma", "share_of_atoms": 0.312, "formation_energy_eV_per_atom": -2.147, "structure_is_from": "the Materials Project"}, {"formula": "CsErSe2", "space_group": "R-3m", "share_of_atoms": 0.25, "formation_energy_eV_per_atom": -2.033, "structure_is_by_analogy": true}, {"formula": "Cs2Se5", "space_group": "P2_12_12_1", "share_of_atoms": 0.049, "formation_energy_eV_per_atom": -0.75, "structure_is_from": "the Materials Project"}], "energy_above_that_mixture_meV_per_atom": 27}, "structure": {"cell": {"a": 4.013, "b": 15.603, "c": 10.751}, "sites": [["Cs", "4c", 0, 0.2606, 0.25], ["Er", "4a", 0, 0, 0], ["Cu", "4c", 0, 0.5413, 0.25], ["Se", "4c", 0, 0.952, 0.25], ["Se", "8f", 0, 0.38, 0.5572]], "relaxed_in": "r²SCAN+rVV10", "before_relaxation": {"source": "a calculated one, made by putting other elements into a structure from the Materials Project or the Crystallography Open Database and relaxing it with the learned potential PET-OMat", "space_group": "Cmcm", "cell": {"a": 4.013, "b": 16.456, "c": 10.72}, "sites": [["Cs", "4c", 0, 0.2565, 0.25], ["Er", "4a", 0, 0, 0], ["Cu", "4c", 0, 0.5333, 0.25], ["Se", "4c", 0, 0.9447, 0.25], ["Se", "8f", 0, 0.3851, 0.5619]]}}, "notes_on_the_results": {"notes": ["Through its 6 Se, Er shares edges with 2 Er and 4 Cu, and corners with 2 Er (Er–Se–Er 149°). Through its 4 Se, Cu shares edges with 4 Er, and corners with 2 Cu (Cu–Se–Cu 110°). That count leaves out Cs.", "The magnetic order is undecided, since the lowest states are too close to rank with confidence. Only some starts reach its moments, and DFT often gives such a metal moments that the real one lacks, so this one's may not be real. In the real crystal, ordered 4f spins can induce such weak moments, and set their order."]}, "run_times": {"relaxation_and_ground_state": ["The learned potential PET-OMat, first guess at the structure, which DFT may not use (12 atoms): 12 s on 4 vCPUs (Intel Xeon).", "Our DFT code, r²SCAN+rVV10 single point, 2 runs (12 atoms): 27 s (120 k-points, light settings) and 39 s (48 k-points, spin-polarised) on 4 vCPUs (Intel Xeon).", "Our DFT code, r²SCAN+rVV10 single point, 17 runs: from 9 s (12 atoms, 144 k-points, spin-polarised, light settings) to 2.8 min (24 atoms, 72 k-points, spin-polarised, light settings) on 16 vCPUs, summing to 12 min.", "Our DFT code, r²SCAN+rVV10 relaxation, 3 runs: from 31 s (12 atoms, 120 k-points, spin-polarised, 6 steps) to 2.1 min (24 atoms, 162 k-points, spin-polarised, 5 steps) on 16 vCPUs (Intel Xeon), summing to 3.3 min.", "Our DFT code, r²SCAN+rVV10 single point with band energies (24 atoms, 162 k-points, bands at 92 k-points, spin-polarised): 2.6 min on 16 vCPUs (Intel Xeon).", "Together these used 5.0 vCPU-hours."]}}